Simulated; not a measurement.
{"formula": "HfPd5P", "space_group": "P4/mmm", "property": "optical response and colour of a metal", "method": {"name": "r²SCAN", "program": "dft", "known_error": "In our tests on 21 metals, its reflectance near 633 nm missed the measured one by 4 percentage points in the median, but by 19 to 28 in copper, TiN and AuAl₂, and in an earlier test by 38 in VN."}, "notes": ["The spectrum is that of independent particles, without local fields or spin–orbit coupling. The free electrons' damping isn't calculated, but taken as 0.1 eV. The transitions between bands are smeared by 0.1 eV, and their lifetimes, which would smooth peaks and dips, are left out.", "A reflectance is a flat surface's at normal incidence, and the colour is that of its mirror reflection in daylight. They and ε are means over polarisations. The film is free-standing and has that mean ε, and the sunlight is AM1.5G. The sphere is far smaller than the wavelength, and a value for a range is a mean over photon energy.", "The lowest plasmon is taken as the first energy at which ε₁ rises through zero with an ε₂ under 2, or under 5 if that zero is sharp."], "structure": {"cell": {"a": 3.976, "c": 6.884}, "sites": [["Hf", "1a", 0, 0, 0], ["Pd", "1c", 0.5, 0.5, 0], ["Pd", "4i", 0, 0.5, 0.292], ["P", "1d", 0.5, 0.5, 0.5]], "relaxed_in": "r²SCAN", "starting_structure": "a calculated one, made by putting other elements into a structure from the Materials Project or the Crystallography Open Database and relaxing it with the learned potential PET-OMat"}, "values": {"unscreened_plasma_energy_of_free_electrons_eV": 2.9, "polarisation_of_plasmon_and_onset": "none, as they are those of the mean ε", "lowest_plasmon_eV": null, "interband_onset_eV": null, "reflectance_percent": {"450 nm": 50, "550 nm": 59, "633 nm": 56, "650 nm": 56}, "permittivity_at_633_nm": {"ε1": 9.8, "ε2": 27}, "interband_ε2": {"0.5 eV": 23, "0.75 eV": 25, "1 eV": 21, "1.25 eV": 25, "1.5 eV": 29, "2 eV": 27, "3 eV": 16, "5 eV": 9.9}, "colour_CIELAB": {"L*": 81, "a*": -4, "b*": 6, "C*": 7}, "sunlight_absorbed_by_an_opaque_piece_percent": 46, "daylight_through_a_10_nm_film_percent": 15, "width_of_hyperbolic_range_eV": 0.0, "absorption_of_a_small_sphere_in_water_um2_per_um3": {"400 to 700 nm": 12, "700 to 1350 nm": 3.1}, "mean_interband_ε2_from_800_to_2500_nm": 25}, "ground_state": {"method": "r²SCAN", "program": "dft", "energy_above_hull_meV_per_atom": 0, "magnetic_order": "none"}, "notes_on_the_results": {"notes": ["The mean ε₁ first rises through zero at 0.44 eV, but with an ε₂ of 31 that is too damped to count as a plasmon. The mean ε has no plasmon up to 24 eV.", "Up to 8 eV, the mean ε₂ of the transitions between bands has local peaks of 25 at 0.7 eV and 29 at 2.2 eV. It is already over 1 at 0.3 eV, the lowest energy that is looked at, so no onset is given.", "At 633 nm, depending on the polarisation, it reflects 58% across c and 53% along c, a contrast of 5 points.", "The absorption of a small sphere of it in water has no strong, clear peak between 0.5 and 5 eV, but rises to 50 μm² per μm³ by 5 eV. The sphere's plasmon needs ε₁ near −3.5 and a small ε₂.", "From 2.75 eV to 4.23 eV, ε₁ is negative for one polarisation and positive for another, and that is the widest of several such stretches. But to count as hyperbolic it has to be larger in size than ε₂ in both, and no such range is 0.05 eV wide. Within that stretch it comes nearest at 3.67 eV, where ε is 3.1 + 13i across c and −3.3 + 14i along c."]}, "run_times": {"this_property": ["r²SCAN single point with independent-particle optics (7 atoms, 512 k-points, 64 empty bands): 9.3 min on 4 vCPUs (AMD EPYC)."]}}